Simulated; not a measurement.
{"formula": "K3NdAc2Te6", "space_group": "C2/m", "property": "relaxed structure and formation energy", "method": {"name": "r²SCAN+rVV10", "program": "our DFT code", "known_error": "On compounds with a large volume per atom in our tests, it missed measured formation enthalpies by 0.06 eV per atom and volumes by 1.7% on average."}, "notes": ["A learned potential took the relaxation's first steps, and DFT finished it. No distortion of lower symmetry was looked for, except any that an order of spins or orbitals brings, so the crystal may be unstable against one.", "The values with spin–orbit coupling rest on a further run, with no atom moved. All the others leave it out. In our tests on six compounds, our DFT code and VASP differed by 0.01 eV per atom on average in the coupling's effect on the formation energy.", "The hull is built from a list of measured and predicted phases of these elements, in the same method. Most of those were relaxed by a learned potential and then loosely by DFT, which in a few left the potential's cell as it was.", "A label such as K1 counts that element's sites, in the structure's order.", "The formation energy is relative to bcc K, double hcp Nd, fcc Ac and trigonal Te.", "Our list of phases has no other structure of this formula, so none was compared.", "Nd is calculated as trivalent, with its 4f electrons held in the core, so their moment and levels are left out. Its PAW file is pslibrary's, regenerated with an added f projector that was set by agreement with VASP.", "Holding 4f in the core leaves false steps in formation energy from one lanthanide to the next. The energy above the hull mostly cancels these steps. A frozen 4f shell overstates the lanthanides' contraction. In our r²SCAN tests against measured cells, insulators' volumes were typically 2% too large with Pr or Nd and 1 to 2% too small with Dy to Tm, against 0.5% too large with Y, La or Lu.", "Actinium has no stable isotope, so this crystal is radioactive.", "The gap in r²SCAN+rVV10 is typically 20 to 30% too narrow, by our tests.", "With spin–orbit coupling a gap in r²SCAN+rVV10 is usually too narrow, so it needn't be nearer the real one than the gap without.", "Its values with spin–orbit coupling are our DFT code's without it, plus the changes that VASP finds in r²SCAN, since our DFT code can't add it with our PAW files that hold 4f electrons in the core."], "structure": {"cell": {"a": 21.217, "b": 4.741, "c": 9.793, "beta": 105.79}, "sites": [["K", "2a", 0, 0, 0], ["K", "4i", 0.332, 0, 0.6657], ["Nd", "2c", 0, 0, 0.5], ["Ac", "4i", 0.3354, 0, 0.1698], ["Te", "4i", 0.1569, 0, 0.5894], ["Te", "4i", 0.1716, 0, 0.0724], ["Te", "4i", 0.4975, 0, 0.2752]], "relaxed_in": "r²SCAN+rVV10", "before_relaxation": {"source": "a calculated one from the Alexandria database", "space_group": "C2/m", "cell": {"a": 21.528, "b": 4.768, "c": 9.951, "beta": 106.53}, "sites": [["K", "2a", 0, 0, 0], ["K", "4i", 0.3325, 0, 0.6667], ["Nd", "2c", 0, 0, 0.5], ["Ac", "4i", 0.3354, 0, 0.1703], ["Te", "4i", 0.156, 0, 0.5915], ["Te", "4i", 0.1725, 0, 0.0692], ["Te", "4i", 0.4964, 0, 0.2774]]}}, "values": {"formation_energy_eV_per_atom": -1.726, "energy_above_hull_meV_per_atom": 5, "band_gap_eV": 1.92, "gap_is_direct": false, "least_direct_gap_eV": 2.04, "density_g_per_cm3": 5.19, "volume_Å3_per_atom": 39.49, "magnetic_order_without_4f_moments": "none", "formation_energy_with_spin_orbit_eV_per_atom": -1.706, "band_gap_with_spin_orbit_eV": 1.64, "least_direct_gap_with_spin_orbit_eV": 1.76, "dimensions_of_bonding": 3, "is_polar": false, "nearest_neighbours_Å": {"Nd–Te": 3.2, "Ac–Te": 3.31, "K–Te": 3.5}, "neighbours": {"K1": "6 Te (2 at 3.51 and 4 at 3.60 Å) [KTe₆ octahedron, angles 82 to 98°]", "K2": "6 Te (3 at 3.50, 2 at 3.51 and 1 at 3.59 Å) [KTe₆ octahedron, angles 81 to 97°]", "Nd": "6 Te (2 at 3.20 and 4 at 3.23 Å) [NdTe₆ octahedron, angles 85 to 95°]", "Ac": "6 Te at 3.31 to 3.34 Å [AcTe₆ octahedron, angles 86 to 94°]", "Te1": "1 Nd at 3.20 Å, 2 Ac at 3.32 Å and 3 K (2 at 3.50 and 1 at 3.59 Å)", "Te2": "3 Ac (2 at 3.33 and 1 at 3.34 Å) and 3 K at 3.51 Å", "Te3": "2 Nd at 3.23 Å, 1 Ac at 3.31 Å and 3 K (1 at 3.50 and 2 at 3.60 Å)"}, "lowest_mixture_of_other_formulas": [{"formula": "KAcTe2", "space_group": "R-3m", "share_of_atoms": 0.667, "formation_energy_eV_per_atom": -1.76, "structure_is_by_analogy": true}, {"formula": "KNdTe2", "space_group": "R-3m", "share_of_atoms": 0.333, "formation_energy_eV_per_atom": -1.675, "structure_is_from": "the Materials Project"}], "energy_above_that_mixture_meV_per_atom": 5}, "notes_on_the_results": {"notes": ["Through its 6 Te, Nd shares edges with 2 Nd and 4 Ac. Through its 6 Te, Ac shares edges with 2 Nd and 4 Ac. That count leaves out K.", "No moments survive from a start with parallel spins.", "The band gap is indirect, from Γ to the zone-boundary point k = (1, 0, 0). The least direct gap lies at a point near k = (0.33, 0, 0). Here k is in the reciprocal axes of the conventional cell.", "In VASP's r²SCAN, the gap with spin–orbit coupling is 1.67 eV, against 1.96 eV without it. Its band edges weren't searched for again with spin–orbit coupling, so its gap with that may be too wide."]}, "run_times": {"relaxation_and_ground_state": ["The learned potential PET-OMat, first guess at the structure, which DFT may not use (12 atoms): 12 s on 4 vCPUs (Intel Xeon).", "Our DFT code, r²SCAN+rVV10 single point (12 atoms, 24 k-points, spin-polarised): 2.4 min on 4 vCPUs (Intel Xeon).", "Our DFT code, r²SCAN+rVV10 relaxation, 2 runs (12 atoms): 82 s (24 k-points, 7 steps) and 88 s (96 k-points, 2 steps) on 16 vCPUs (Intel Xeon).", "Our DFT code, r²SCAN+rVV10 single point with band energies, 2 runs (12 atoms, 24 k-points): 23 s (bands at 43 k-points) and 51 s (bands at 74 k-points) on 16 vCPUs (Intel Xeon)."]}}